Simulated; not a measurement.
{"formula": "Pb5Te4S", "space_group": "R-3m", "property": "band gap", "method": {"name": "HSE06, without phonons or spin–orbit coupling, but for the values that name the coupling", "program": "dft", "known_error": "In our tests on 56 compounds of Tl, Pb or Bi, HSE06 without spin–orbit coupling missed the measured gap by 0.5 eV on average, and was usually too wide."}, "notes": ["The change that spin–orbit coupling makes to the gap is from HSE06 made self-consistent with it.", "The gap with the coupling is the one to compare with measurement.", "In our tests on 16 gaps under 4 eV, HSE06 with the coupling was 0.2 eV narrower than measured on average, and it can be 1 eV narrower in an ionic crystal.", "Coordinates of k are in the reciprocal axes of the conventional cell.", "The remaining notes are on the crystal's structure and ground state.", "The ground state's two gaps alone don't show whether spin–orbit coupling has inverted the bands."], "caution": "Some of these results are doubtful; see the notes after them.", "structure": {"cell": {"a": 4.512, "c": 55.154}, "sites": [["Pb", "3a", 0, 0, 0], ["Pb", "6c", 0, 0, 0.1946], ["Pb", "6c", 0, 0, 0.4026], ["Te", "6c", 0, 0, 0.1039], ["Te", "6c", 0, 0, 0.2987], ["S", "3b", 0, 0, 0.5]], "relaxed_in": "r²SCAN+rVV10", "starting_structure": "a calculated one from the Alexandria database"}, "values": {"band_gap_eV": 0.99, "gap_type": "indirect, but nearly direct", "valence_top_at": "zone-boundary point k = (0, 0, 1.5)", "conduction_bottom_at": "zone-boundary point k = (0.5, 0, 0.5)", "least_direct_gap_eV": 1.02, "least_direct_gap_at": "zone-boundary point k = (0, 0, 1.5)", "band_gap_with_spin_orbit_eV": 0.15, "gap_type_with_spin_orbit": "direct, or nearly so", "least_direct_gap_with_spin_orbit_eV": 0.15}, "ground_state": {"method": "r²SCAN+rVV10", "program": "dft", "energy_above_hull_meV_per_atom": 14, "band_gap_eV": 0.86, "band_gap_with_spin_orbit_eV": 0.06, "magnetic_order": "none"}, "notes_on_the_results": {"notes": ["In so narrow a gap the coupling may have inverted the bands, which this calculation doesn't check."]}, "run_times": {"this_property": ["HSE06 single point with band energies, 3 runs (10 atoms, bands at 6 k-points): from 23 s (25 k-points) to 59 s (64 k-points) on 16 vCPUs (Intel Xeon), summing to 2.2 min.", "HSE06+SOC single point with band energies, 3 runs (10 atoms, 49 k-points): from 3.2 min to 3.7 min (both of those: bands at 3 k-points) on 32 vCPUs (Intel Xeon), summing to 10 min.", "Together these used 6.1 vCPU-hours."]}}